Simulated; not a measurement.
{"material": "MgEr on InAlP₂(110)", "family": "metallic compounds on III–V and II–VI semiconductors", "design": {"semiconductor": "InAlP2", "face": "(110)", "contact": "MgEr"}, "name": "MgEr on InAlP₂(110)", "semiconductor": "InAlP2", "semiconductor_face": "(110)", "contact": "MgEr", "contact_structure": "relaxed from COD 1524576", "contact_space_group": "Pm-3m", "spin": "none, so any magnetic order is left out", "terminating_element": null, "segregated_element": null, "method": "Periodic cells of alternating semiconductor and contact, each with two interfaces and its own orientation of the contact, which takes the strain. The learned potential PET-MAD chose each cell's endings and arrangement. Our DFT code then relaxed all but the semiconductor's middle in r²SCAN (PAW, 480 eV). A barrier joins r²SCAN's Fermi level to the bulk's HSE06 band edges through the electrostatic potential in that middle, with spin–orbit coupling in the valence edge. It and the interface energy are means of the cell's two interfaces. The interface energy is against the bulk semiconductor and the strained contact, whose strain energy is the learned potential's, at the chemical potentials given, which are in the middle of any range that is left free, and against the pure element for any added atoms. That with no reservoir has each cell at the potentials that favour it least, of those that the two crystals allow with the difference between the two mixed elements held as given. A relaxation has settled once its forces are under 0.12 eV/Å and the next step promises under 0.03 eV, or once they are under 0.35 eV/Å and two steps have gained under 0.03 eV.", "check_against_measurements": {"summary": "This method failed its comparison with measurements on such contacts. Against 47 published barriers of cleanly laid contacts on III–V crystals, nearly all pure metals and two on an antimony-covered face, it was 0.30 eV off (root mean square), and 0.19 eV too low on average. The difference between two contacts on one crystal was 0.22 eV off, which is worse than the 0.17 eV of predicting none, though the difference between two semiconductors under one metal did beat that. These compounds, the ordered alloys and interface energies are unchecked. So these values are this method's, and aren't known to be a real contact's.", "properties": {}}, "known_limit": "Where our DFT code holds a lanthanide's 4f shell in the core, it uses pslibrary's PAW files with an added f projector. That projector was set by agreement with VASP, so a repeat in VASP isn't wholly independent.", "notes": ["the 4f electrons of Er are held in the core, as for a trivalent atom", "every interface is clean and at 0 K; the search lets the outer 3 to 4 Å of each crystal mix, which for a reactive metal can take up most or all of the contact, as that may be only 11 Å thick", "the search is short and can miss the lowest arrangement, and the barriers have no image lowering or band bending", "the k-mesh is shifted to leave out the zone's centre, so states at a band's very edge aren't sampled; a negative barrier means that the Fermi level lies in the band, and its size is rough", "VASP supplied the band edges' small steps from the k-mesh to the true extrema, and the spin–orbit shift", "the learned potential was given Y in place of Er", "the two mixed elements' chemical potentials differ as the energies of formation of InP and AlP do, or as nearly as the contact allows", "InAlP₂ is an ordered crystal, which stands for the alloy with equal parts"], "caution": "Some of these results are doubtful; see the notes after them.", "electron_barrier_eV": 0.96, "hole_barrier_eV": 1.27, "hse06_band_gap_eV": 2.23, "interface_energy_J_per_m2": -1.6, "interface_energy_with_no_reservoir_J_per_m2": -1.34, "values_are": "means over the cells", "cells_without_a_result": 0, "barrier_standard_error_eV": 0.09, "barrier_standard_error_is": "from the difference between a cell's two interfaces", "chemical_potentials_against_the_elements_eV": {"In": -0.36, "Al": -1.1, "P": -0.36, "Mg": -0.09, "Er": -0.09}, "cells": [{"contact_face": "(110)", "contact_strains_percent": [7.0, 6.6], "area_angstrom2": 45.7, "formula": "Al12Er12In12Mg9P29", "electron_barrier_eV": 1.18, "hole_barrier_eV": 1.05, "interface_energy_J_per_m2": -1.75, "rough_electron_barriers_at_the_semiconductors_upper_and_lower_faces_from_the_field_in_its_middle_eV": [1.3, 1.06], "k_mesh": [4, 4, 1], "largest_force_eV_per_angstrom": 0.059, "relaxation_settled": true, "thickest_mixed_layer_angstrom": 2.0, "contact_atoms": 21, "contact_atoms_over_3.6_angstrom_from_the_semiconductors": 8, "structure_from_the_learned_potential": {"lattice_angstrom": [[4.012, 5.692, 0.0], [-4.012, 5.692, 0.0], [0.97, -1.566, 39.644]], "species": ["Mg", "Mg", "Er", "Er", "P", "P", "P", "Er", "Er", "Mg", "P", "P", "Al", "Al", "In", "In", "P", "P", "Al", "P", "Al", "P", "In", "In", "P", "P", "Al", "P", "Al", "P", "In", "In", "P", "P", "Al", "P", "Al", "P", "In", "In", "P", "P", "Al", "P", "Al", "P", "P", "P", "In", "In", "Al", "Al", "P", "P", "P", "P", "In", "Er", "Er", "In", "P", "P", "Er", "Mg", "Er", "Mg", "Er", "Er", "Mg", "Mg", "Er", "Er", "Mg", "Mg"], "cartesian_positions_angstrom": [[-2.608, 4.453, -15.98], [0.436, 4.257, -15.474], [-0.911, 7.799, -15.357], [2.948, 6.571, -15.071], [0.801, 2.326, -13.765], [0.039, 9.947, -13.824], [0.546, 6.18, -13.675], [-2.053, 5.813, -12.55], [1.827, 4.279, -12.086], [0.816, 8.188, -12.021], [-1.936, 7.305, -10.242], [2.007, 6.897, -10.179], [0.098, 11.373, -10.044], [-0.093, 5.665, -9.985], [2.003, 8.443, -8.098], [-1.994, 8.591, -8.011], [0.056, 10.101, -8.011], [-0.047, 4.374, -7.986], [-4.012, 5.692, -6.018], [-2.006, 6.986, -6.018], [0.0, 5.692, -6.018], [2.006, 6.986, -6.018], [2.006, 2.846, -4.012], [-2.006, 2.846, -4.012], [0.0, 10.09, -4.012], [0.0, 4.398, -4.012], [-4.012, 5.692, -2.006], [-2.006, 6.986, -2.006], [0.0, 5.692, -2.006], [2.006, 6.986, -2.006], [2.006, 2.846, 0.0], [-2.006, 2.846, 0.0], [0.0, 10.09, 0.0], [0.0, 4.398, 0.0], [-4.012, 5.692, 2.006], [-2.006, 6.986, 2.006], [0.0, 5.692, 2.006], [2.006, 6.986, 2.006], [2.006, 2.846, 4.012], [-2.006, 2.846, 4.012], [0.0, 10.09, 4.012], [0.0, 4.398, 4.012], [-4.012, 5.692, 6.018], [-2.006, 6.986, 6.018], [0.0, 5.692, 6.018], [2.006, 6.986, 6.018], [-0.044, 4.358, 7.933], [0.029, 10.02, 7.967], [-2.034, 8.549, 8.056], [2.01, 8.436, 8.162], [-0.093, 5.711, 9.853], [0.037, 11.364, 9.888], [-2.039, 7.102, 10.12], [1.996, 6.89, 10.256], [-0.25, 4.087, 11.479], [0.132, 10.441, 12.084], [-0.26, 7.912, 12.426], [0.362, 1.828, 12.599], [1.582, 5.394, 12.907], [-1.675, 4.744, 13.501], [2.176, 7.711, 14.41], [-2.009, 8.718, 14.554], [0.251, 8.974, 16.026], [-1.939, 6.351, 16.077], [-0.136, 3.346, 16.193], [2.102, 6.054, 16.392], [-3.832, 5.992, 18.873], [-0.023, 6.036, 18.928], [-1.854, 8.941, 18.614], [-2.013, 3.054, 18.885], [-0.127, 8.717, 21.406], [0.228, 3.256, 21.213], [-2.133, 5.827, 21.686], [2.236, 6.109, 21.588]]}, "structure_relaxed_in_r2scan": {"lattice_angstrom": [[4.012, 5.692, 0.0], [-4.012, 5.692, 0.0], [0.94, -1.531, 39.484]], "species": ["Mg", "Mg", "Er", "Er", "P", "P", "P", "Er", "Er", "Mg", "P", "P", "Al", "Al", "In", "In", "P", "P", "Al", "P", "Al", "P", "In", "In", "P", "P", "Al", "P", "Al", "P", "In", "In", "P", "P", "Al", "P", "Al", "P", "In", "In", "P", "P", "Al", "P", "Al", "P", "P", "P", "In", "In", "Al", "Al", "P", "P", "P", "P", "In", "Er", "Er", "In", "P", "P", "Er", "Mg", "Er", "Mg", "Er", "Er", "Mg", "Mg", "Er", "Er", "Mg", "Mg"], "cartesian_positions_angstrom": [[-2.608, 4.464, -15.922], [0.432, 4.256, -15.418], [-0.879, 7.794, -15.302], [2.936, 6.534, -15.028], [0.829, 2.29, -13.794], [0.009, 9.96, -13.777], [0.567, 6.186, -13.644], [-2.078, 5.824, -12.546], [1.815, 4.219, -12.085], [0.874, 8.194, -12.011], [-1.926, 7.29, -10.276], [1.997, 6.886, -10.176], [0.077, 11.348, -10.058], [-0.09, 5.623, -10.032], [2.0, 8.446, -8.099], [-2.0, 8.59, -8.025], [0.052, 10.107, -8.008], [-0.054, 4.384, -7.988], [-4.012, 5.692, -6.018], [-2.006, 6.986, -6.018], [0.0, 5.692, -6.018], [2.006, 6.986, -6.018], [2.006, 2.846, -4.012], [-2.006, 2.846, -4.012], [0.0, 10.09, -4.012], [0.0, 4.398, -4.012], [-4.012, 5.692, -2.006], [-2.006, 6.986, -2.006], [0.0, 5.692, -2.006], [2.006, 6.986, -2.006], [2.006, 2.846, 0.0], [-2.006, 2.846, 0.0], [0.0, 10.09, 0.0], [0.0, 4.398, 0.0], [-4.012, 5.692, 2.006], [-2.006, 6.986, 2.006], [0.0, 5.692, 2.006], [2.006, 6.986, 2.006], [2.006, 2.846, 4.012], [-2.006, 2.846, 4.012], [0.0, 10.09, 4.012], [0.0, 4.398, 4.012], [-4.012, 5.692, 6.018], [-2.006, 6.986, 6.018], [0.0, 5.692, 6.018], [2.006, 6.986, 6.018], [-0.033, 4.362, 7.946], [0.039, 10.019, 7.972], [-2.024, 8.544, 8.058], [2.022, 8.426, 8.166], [-0.076, 5.708, 9.875], [0.05, 11.348, 9.903], [-2.027, 7.107, 10.137], [2.018, 6.892, 10.275], [-0.255, 4.078, 11.497], [0.071, 10.436, 12.109], [-0.276, 7.872, 12.4], [0.343, 1.814, 12.56], [1.552, 5.415, 12.927], [-1.704, 4.719, 13.508], [2.205, 7.696, 14.424], [-2.045, 8.737, 14.54], [0.245, 8.935, 15.998], [-1.93, 6.329, 16.055], [-0.15, 3.326, 16.176], [2.078, 6.047, 16.404], [-3.808, 5.992, 18.8], [-0.052, 6.054, 18.875], [-1.859, 8.96, 18.576], [-2.001, 3.07, 18.842], [-0.136, 8.737, 21.34], [0.251, 3.279, 21.148], [-2.142, 5.797, 21.599], [2.231, 6.124, 21.501]]}}, {"contact_face": "(110)", "contact_strains_percent": [7.0, 6.6], "area_angstrom2": 68.5, "formula": "Al19Er19In20Mg17P44", "electron_barrier_eV": 0.87, "hole_barrier_eV": 1.36, "interface_energy_J_per_m2": -1.67, "rough_electron_barriers_at_the_semiconductors_upper_and_lower_faces_from_the_field_in_its_middle_eV": [0.57, 1.17], "depth_of_the_deepest_atom_whose_bonding_differs_from_the_bulks_angstrom": 3.9, "k_mesh": [4, 4, 1], "largest_force_eV_per_angstrom": 0.044, "relaxation_settled": true, "thickest_mixed_layer_angstrom": 5.4, "contact_atoms": 36, "contact_atoms_over_3.6_angstrom_from_the_semiconductors": 11, "structure_from_the_learned_potential": {"lattice_angstrom": [[4.012, 5.692, 0.0], [-8.024, 5.692, 0.0], [2.521, -1.954, 42.322]], "species": ["Mg", "P", "Er", "Mg", "Mg", "Er", "Er", "P", "P", "P", "Mg", "In", "Er", "Er", "Mg", "In", "Er", "P", "In", "P", "Al", "P", "P", "P", "Al", "P", "Al", "Al", "In", "In", "In", "P", "P", "P", "Al", "P", "Al", "P", "Al", "P", "In", "In", "In", "P", "P", "P", "Al", "P", "Al", "P", "Al", "P", "In", "In", "In", "P", "P", "P", "Al", "P", "Al", "P", "Al", "P", "In", "In", "In", "P", "P", "P", "Al", "P", "Al", "P", "Al", "P", "P", "P", "In", "In", "In", "P", "Al", "Al", "Al", "P", "P", "P", "Er", "P", "Er", "P", "P", "Er", "Er", "Mg", "Mg", "Mg", "In", "In", "P", "Er", "Er", "Er", "Mg", "Mg", "Mg", "Er", "Mg", "Er", "Mg", "Er", "Mg", "Er", "Mg", "Er", "Mg", "Er", "Mg"], "cartesian_positions_angstrom": [[-2.198, 8.579, -17.825], [-0.078, 3.058, -17.739], [-5.544, 9.361, -17.737], [-0.728, 5.572, -17.748], [-7.616, 6.288, -17.393], [-4.238, 5.717, -17.212], [-2.624, 2.593, -17.102], [1.954, 5.771, -15.83], [-0.853, 9.039, -15.699], [-1.977, 5.068, -15.59], [0.228, 3.752, -15.192], [-5.875, 7.262, -15.105], [-3.34, 9.672, -14.785], [-0.33, 6.772, -14.205], [-3.918, 5.416, -13.943], [-0.785, 1.12, -13.735], [1.837, 2.85, -12.239], [-0.178, 4.653, -12.192], [-2.19, 8.297, -12.154], [-4.088, 10.292, -12.172], [-1.917, 3.012, -11.902], [-4.011, 4.081, -11.854], [2.066, 7.108, -10.108], [-5.958, 6.931, -10.061], [0.007, 5.79, -10.084], [-2.08, 6.966, -9.984], [-3.988, 11.422, -10.044], [-4.009, 5.557, -9.968], [-6.016, 8.51, -8.056], [-1.97, 2.864, -8.017], [-2.044, 8.544, -8.016], [0.037, 4.437, -8.07], [-4.039, 10.103, -8.042], [-4.017, 4.343, -7.95], [-4.012, 5.692, -6.018], [-2.006, 6.986, -6.018], [-8.024, 5.692, -6.018], [-6.018, 6.986, -6.018], [0.0, 5.692, -6.018], [2.006, 6.986, -6.018], [-2.006, 8.538, -4.012], [2.006, 2.846, -4.012], [-2.006, 2.846, -4.012], [-4.012, 4.398, -4.012], [-4.012, 10.09, -4.012], [0.0, 4.398, -4.012], [-4.012, 5.692, -2.006], [-2.006, 6.986, -2.006], [-8.024, 5.692, -2.006], [-6.018, 6.986, -2.006], [0.0, 5.692, -2.006], [2.006, 6.986, -2.006], [-2.006, 8.538, 0.0], [2.006, 2.846, 0.0], [-2.006, 2.846, 0.0], [-4.012, 4.398, 0.0], [-4.012, 10.09, 0.0], [0.0, 4.398, 0.0], [-4.012, 5.692, 2.006], [-2.006, 6.986, 2.006], [-8.024, 5.692, 2.006], [-6.018, 6.986, 2.006], [0.0, 5.692, 2.006], [2.006, 6.986, 2.006], [-2.006, 8.538, 4.012], [2.006, 2.846, 4.012], [-2.006, 2.846, 4.012], [-4.012, 4.398, 4.012], [-4.012, 10.09, 4.012], [0.0, 4.398, 4.012], [-4.012, 5.692, 6.018], [-2.006, 6.986, 6.018], [-8.024, 5.692, 6.018], [-6.018, 6.986, 6.018], [0.0, 5.692, 6.018], [2.006, 6.986, 6.018], [-4.103, 4.315, 7.863], [0.008, 4.385, 7.98], [-2.032, 2.867, 8.009], [-6.033, 8.53, 8.038], [-1.977, 8.345, 8.147], [-3.992, 10.111, 8.216], [-4.459, 5.415, 9.902], [0.083, 5.637, 9.986], [-0.11, 0.314, 10.102], [1.891, 7.241, 10.159], [-2.264, 6.342, 10.355], [-6.06, 7.187, 10.23], [-3.702, 8.618, 10.826], [-1.054, 9.289, 11.243], [-2.477, 3.839, 11.84], [0.17, 4.55, 12.071], [-3.985, 10.814, 12.343], [-0.992, 6.984, 12.854], [0.555, 2.02, 12.942], [-5.808, 4.513, 13.548], [1.996, 5.215, 13.716], [-3.767, 8.07, 14.334], [-3.244, 5.263, 14.686], [-2.438, 2.295, 14.52], [1.889, 3.03, 15.131], [-0.365, 4.275, 16.095], [-0.855, 8.623, 16.544], [-6.087, 6.465, 16.66], [-4.337, 9.575, 16.908], [2.328, 6.812, 16.9], [-2.911, 5.958, 17.375], [3.553, 5.817, 19.607], [-5.097, 4.934, 19.457], [-2.044, 3.412, 19.365], [1.341, 3.109, 19.072], [-3.341, 8.026, 19.652], [-0.182, 6.378, 19.033], [0.673, 4.839, 21.787], [-3.894, 9.861, 22.355], [-0.598, 8.419, 21.903], [-1.288, 1.948, 22.286], [-5.934, 7.03, 21.944], [-2.609, 5.533, 21.821]]}, "structure_relaxed_in_r2scan": {"lattice_angstrom": [[4.012, 5.692, 0.0], [-8.024, 5.692, 0.0], [2.646, -1.918, 42.033]], "species": ["Mg", "P", "Er", "Mg", "Mg", "Er", "Er", "P", "P", "P", "Mg", "In", "Er", "Er", "Mg", "In", "Er", "P", "In", "P", "Al", "P", "P", "P", "Al", "P", "Al", "Al", "In", "In", "In", "P", "P", "P", "Al", "P", "Al", "P", "Al", "P", "In", "In", "In", "P", "P", "P", "Al", "P", "Al", "P", "Al", "P", "In", "In", "In", "P", "P", "P", "Al", "P", "Al", "P", "Al", "P", "In", "In", "In", "P", "P", "P", "Al", "P", "Al", "P", "Al", "P", "P", "P", "In", "In", "In", "P", "Al", "Al", "Al", "P", "P", "P", "Er", "P", "Er", "P", "P", "Er", "Er", "Mg", "Mg", "Mg", "In", "In", "P", "Er", "Er", "Er", "Mg", "Mg", "Mg", "Er", "Mg", "Er", "Mg", "Er", "Mg", "Er", "Mg", "Er", "Mg", "Er", "Mg"], "cartesian_positions_angstrom": [[-2.164, 8.591, -17.74], [-0.075, 3.072, -17.652], [-5.558, 9.339, -17.658], [-0.757, 5.596, -17.677], [-7.637, 6.273, -17.404], [-4.204, 5.69, -17.14], [-2.622, 2.632, -17.013], [1.956, 5.802, -15.844], [-0.853, 9.049, -15.635], [-1.967, 5.042, -15.514], [0.271, 3.782, -15.148], [-5.811, 7.289, -15.074], [-3.321, 9.686, -14.751], [-0.35, 6.761, -14.18], [-3.879, 5.485, -13.857], [-0.755, 1.12, -13.76], [1.845, 2.851, -12.271], [-0.169, 4.638, -12.18], [-2.2, 8.283, -12.161], [-4.092, 10.248, -12.159], [-1.907, 2.971, -11.922], [-4.001, 4.054, -11.85], [2.057, 7.093, -10.106], [-5.972, 6.934, -10.114], [0.009, 5.78, -10.076], [-2.084, 6.951, -9.99], [-4.002, 11.408, -10.048], [-4.013, 5.542, -9.982], [-6.02, 8.501, -8.081], [-1.977, 2.86, -8.029], [-2.046, 8.533, -8.028], [0.03, 4.432, -8.063], [-4.038, 10.098, -8.039], [-4.025, 4.342, -7.95], [-4.012, 5.692, -6.018], [-2.006, 6.986, -6.018], [-8.024, 5.692, -6.018], [-6.018, 6.986, -6.018], [0.0, 5.692, -6.018], [2.006, 6.986, -6.018], [-2.006, 8.538, -4.012], [2.006, 2.846, -4.012], [-2.006, 2.846, -4.012], [-4.012, 4.398, -4.012], [-4.012, 10.09, -4.012], [0.0, 4.398, -4.012], [-4.012, 5.692, -2.006], [-2.006, 6.986, -2.006], [-8.024, 5.692, -2.006], [-6.018, 6.986, -2.006], [0.0, 5.692, -2.006], [2.006, 6.986, -2.006], [-2.006, 8.538, 0.0], [2.006, 2.846, 0.0], [-2.006, 2.846, 0.0], [-4.012, 4.398, 0.0], [-4.012, 10.09, 0.0], [0.0, 4.398, 0.0], [-4.012, 5.692, 2.006], [-2.006, 6.986, 2.006], [-8.024, 5.692, 2.006], [-6.018, 6.986, 2.006], [0.0, 5.692, 2.006], [2.006, 6.986, 2.006], [-2.006, 8.538, 4.012], [2.006, 2.846, 4.012], [-2.006, 2.846, 4.012], [-4.012, 4.398, 4.012], [-4.012, 10.09, 4.012], [0.0, 4.398, 4.012], [-4.012, 5.692, 6.018], [-2.006, 6.986, 6.018], [-8.024, 5.692, 6.018], [-6.018, 6.986, 6.018], [0.0, 5.692, 6.018], [2.006, 6.986, 6.018], [-4.105, 4.336, 7.878], [-0.006, 4.39, 7.997], [-2.048, 2.861, 8.031], [-6.025, 8.542, 8.051], [-1.992, 8.367, 8.176], [-3.995, 10.122, 8.184], [-4.466, 5.379, 9.943], [0.069, 5.617, 10.02], [-0.099, 0.283, 10.078], [1.898, 7.206, 10.172], [-2.281, 6.276, 10.414], [-6.048, 7.179, 10.255], [-3.685, 8.543, 10.862], [-1.043, 9.166, 11.19], [-2.494, 3.773, 11.825], [0.134, 4.514, 12.106], [-3.964, 10.797, 12.29], [-1.011, 6.923, 12.877], [0.52, 1.971, 12.903], [-5.835, 4.433, 13.519], [2.029, 5.155, 13.697], [-3.743, 7.943, 14.39], [-3.268, 5.15, 14.617], [-2.484, 2.242, 14.451], [1.876, 2.911, 15.064], [-0.351, 4.263, 15.978], [-0.888, 8.651, 16.53], [-6.077, 6.442, 16.675], [-4.37, 9.602, 16.807], [2.336, 6.772, 16.803], [-2.88, 5.975, 17.26], [3.585, 5.831, 19.469], [-5.063, 4.948, 19.431], [-2.076, 3.379, 19.158], [1.324, 3.141, 18.954], [-3.3, 8.069, 19.544], [-0.196, 6.312, 18.882], [0.711, 4.868, 21.638], [-3.795, 9.948, 22.202], [-0.548, 8.296, 21.715], [-1.254, 1.969, 22.095], [-5.931, 7.14, 21.795], [-2.615, 5.482, 21.613]]}}, {"contact_face": "(100)", "contact_strains_percent": [6.6, 0.9], "area_angstrom2": 91.3, "formula": "Al26Er25In26Mg18P59", "electron_barrier_eV": 0.83, "hole_barrier_eV": 1.4, "interface_energy_J_per_m2": -1.47, "rough_electron_barriers_at_the_semiconductors_upper_and_lower_faces_from_the_field_in_its_middle_eV": [0.9, 0.76], "k_mesh": [4, 2, 1], "largest_force_eV_per_angstrom": 0.057, "relaxation_settled": true, "thickest_mixed_layer_angstrom": 2.6, "contact_atoms": 43, "contact_atoms_over_3.6_angstrom_from_the_semiconductors": 18, "structure_from_the_learned_potential": {"lattice_angstrom": [[8.024, 0.0, 0.0], [0.0, 11.384, 0.0], [2.06, 1.619, 41.025]], "species": ["Mg", "Mg", "Mg", "Mg", "Mg", "Mg", "Er", "Er", "P", "P", "P", "P", "Er", "Er", "Er", "P", "Er", "P", "In", "In", "Al", "P", "P", "Al", "P", "P", "Al", "Al", "P", "In", "In", "In", "In", "P", "P", "P", "Al", "P", "Al", "P", "Al", "P", "Al", "P", "In", "In", "In", "In", "P", "P", "P", "P", "Al", "P", "Al", "P", "Al", "P", "Al", "P", "In", "In", "In", "In", "P", "P", "P", "P", "Al", "P", "Al", "P", "Al", "P", "Al", "P", "In", "In", "In", "In", "P", "P", "P", "P", "Al", "P", "Al", "P", "Al", "P", "Al", "P", "P", "P", "P", "P", "In", "In", "In", "In", "Al", "Al", "Al", "P", "Al", "P", "P", "P", "P", "P", "P", "Al", "In", "P", "In", "Er", "In", "Al", "In", "P", "P", "Er", "Er", "P", "P", "P", "Er", "Er", "Er", "Er", "Mg", "Mg", "Mg", "Mg", "Mg", "Mg", "Er", "Er", "Er", "Er", "Er", "Er", "Mg", "Mg", "Mg", "Mg", "Mg", "Mg", "Er", "Er", "Er", "Er", "Er", "Er"], "cartesian_positions_angstrom": [[8.04, 2.154, -16.044], [0.012, 6.165, -15.873], [4.018, 2.081, -15.818], [0.016, 9.901, -15.871], [4.024, 6.223, -15.691], [4.024, 9.875, -15.598], [6.023, 4.142, -13.926], [2.015, 4.142, -13.924], [8.03, 2.246, -13.513], [8.03, 5.99, -13.311], [4.02, 2.314, -13.281], [8.031, 9.841, -13.346], [2.042, 7.874, -13.21], [5.996, 7.875, -13.207], [5.995, 0.438, -12.995], [4.02, 5.869, -12.934], [2.045, 0.439, -12.99], [4.019, 9.896, -12.311], [8.031, 3.054, -11.105], [8.034, 9.083, -10.912], [4.019, 6.012, -10.462], [1.856, 7.121, -10.266], [6.183, 7.119, -10.264], [4.02, 11.238, -10.214], [1.925, 1.203, -10.139], [6.115, 1.201, -10.141], [0.008, 5.592, -9.971], [0.01, 11.31, -9.559], [4.016, 4.545, -8.284], [2.073, 8.462, -8.058], [5.965, 8.463, -8.058], [2.098, 2.859, -8.066], [5.935, 2.858, -8.067], [4.018, 10.096, -8.101], [0.007, 4.345, -7.94], [0.009, 9.907, -7.73], [0.0, 0.0, -6.018], [6.018, 6.986, -6.018], [0.0, 5.692, -6.018], [6.018, 1.294, -6.018], [4.012, 0.0, -6.018], [2.006, 6.986, -6.018], [4.012, 5.692, -6.018], [2.006, 1.294, -6.018], [6.018, 8.538, -4.012], [6.018, 2.846, -4.012], [2.006, 8.538, -4.012], [2.006, 2.846, -4.012], [0.0, 10.09, -4.012], [0.0, 4.398, -4.012], [4.012, 10.09, -4.012], [4.012, 4.398, -4.012], [0.0, 0.0, -2.006], [6.018, 6.986, -2.006], [0.0, 5.692, -2.006], [6.018, 1.294, -2.006], [4.012, 0.0, -2.006], [2.006, 6.986, -2.006], [4.012, 5.692, -2.006], [2.006, 1.294, -2.006], [6.018, 8.538, 0.0], [6.018, 2.846, 0.0], [2.006, 8.538, 0.0], [2.006, 2.846, 0.0], [0.0, 10.09, 0.0], [0.0, 4.398, 0.0], [4.012, 10.09, 0.0], [4.012, 4.398, 0.0], [0.0, 0.0, 2.006], [6.018, 6.986, 2.006], [0.0, 5.692, 2.006], [6.018, 1.294, 2.006], [4.012, 0.0, 2.006], [2.006, 6.986, 2.006], [4.012, 5.692, 2.006], [2.006, 1.294, 2.006], [6.018, 8.538, 4.012], [6.018, 2.846, 4.012], [2.006, 8.538, 4.012], [2.006, 2.846, 4.012], [0.0, 10.09, 4.012], [0.0, 4.398, 4.012], [4.012, 10.09, 4.012], [4.012, 4.398, 4.012], [0.0, 0.0, 6.018], [6.018, 6.986, 6.018], [0.0, 5.692, 6.018], [6.018, 1.294, 6.018], [4.012, 0.0, 6.018], [2.006, 6.986, 6.018], [4.012, 5.692, 6.018], [2.006, 1.294, 6.018], [0.034, 10.013, 7.97], [3.979, 4.372, 7.973], [0.003, 4.413, 8.042], [3.992, 10.099, 8.034], [5.992, 8.555, 8.033], [6.01, 2.869, 7.988], [2.047, 8.496, 8.047], [1.98, 2.772, 8.121], [0.025, 11.317, 9.923], [4.058, 5.64, 9.954], [-0.012, 5.789, 9.994], [6.019, 1.177, 9.862], [3.949, 11.363, 10.061], [2.052, 6.972, 10.117], [5.985, 7.085, 10.158], [1.958, 1.298, 10.229], [4.182, 4.099, 11.754], [7.905, 9.952, 11.947], [0.012, 4.698, 12.071], [5.935, 8.647, 12.016], [6.374, 2.569, 11.931], [4.075, 10.072, 12.078], [2.066, 8.517, 12.15], [1.896, 2.871, 12.607], [5.803, 5.512, 12.946], [7.562, 0.535, 13.273], [2.051, 0.342, 14.376], [6.013, 7.62, 14.367], [2.082, 7.644, 14.674], [4.121, 9.584, 14.906], [0.188, 5.667, 15.018], [6.11, 11.486, 15.135], [6.044, 3.942, 15.226], [2.09, 3.73, 15.231], [-0.018, 9.449, 15.196], [3.959, 5.756, 15.565], [4.199, 2.019, 15.802], [7.954, 2.068, 15.908], [2.016, 7.732, 17.416], [2.081, 11.312, 17.45], [6.109, 7.671, 17.582], [6.086, 11.252, 17.694], [6.079, 4.085, 17.803], [2.056, 3.972, 17.763], [0.161, 9.526, 19.532], [0.136, 5.887, 19.631], [0.085, 1.941, 19.6], [3.974, 9.516, 19.524], [3.987, 5.903, 19.6], [4.052, 1.921, 19.566], [2.078, 11.409, 21.447], [2.067, 7.759, 21.568], [2.081, 3.879, 21.457], [6.078, 11.35, 21.266], [6.083, 7.757, 21.35], [6.069, 3.936, 21.294], [-0.034, 9.626, 23.289], [-0.023, 5.811, 23.251], [-0.042, 1.923, 23.156], [4.17, 9.619, 23.284], [4.157, 5.817, 23.252], [4.179, 1.923, 23.15]]}, "structure_relaxed_in_r2scan": {"lattice_angstrom": [[8.024, 0.0, 0.0], [0.0, 11.384, 0.0], [2.063, 1.629, 40.76]], "species": ["Mg", "Mg", "Mg", "Mg", "Mg", "Mg", "Er", "Er", "P", "P", "P", "P", "Er", "Er", "Er", "P", "Er", "P", "In", "In", "Al", "P", "P", "Al", "P", "P", "Al", "Al", "P", "In", "In", "In", "In", "P", "P", "P", "Al", "P", "Al", "P", "Al", "P", "Al", "P", "In", "In", "In", "In", "P", "P", "P", "P", "Al", "P", "Al", "P", "Al", "P", "Al", "P", "In", "In", "In", "In", "P", "P", "P", "P", "Al", "P", "Al", "P", "Al", "P", "Al", "P", "In", "In", "In", "In", "P", "P", "P", "P", "Al", "P", "Al", "P", "Al", "P", "Al", "P", "P", "P", "P", "P", "In", "In", "In", "In", "Al", "Al", "Al", "P", "Al", "P", "P", "P", "P", "P", "P", "Al", "In", "P", "In", "Er", "In", "Al", "In", "P", "P", "Er", "Er", "P", "P", "P", "Er", "Er", "Er", "Er", "Mg", "Mg", "Mg", "Mg", "Mg", "Mg", "Er", "Er", "Er", "Er", "Er", "Er", "Mg", "Mg", "Mg", "Mg", "Mg", "Mg", "Er", "Er", "Er", "Er", "Er", "Er"], "cartesian_positions_angstrom": [[8.041, 2.185, -16.038], [0.014, 6.143, -15.846], [4.017, 2.093, -15.734], [0.022, 9.862, -15.845], [4.021, 6.194, -15.655], [4.013, 9.894, -15.506], [6.02, 4.14, -13.894], [2.018, 4.139, -13.895], [8.03, 2.239, -13.509], [8.03, 5.988, -13.283], [4.02, 2.332, -13.187], [8.029, 9.838, -13.338], [2.043, 7.878, -13.244], [5.995, 7.878, -13.245], [5.989, 0.443, -12.996], [4.019, 5.877, -12.901], [2.049, 0.443, -13.002], [4.018, 9.912, -12.358], [8.031, 3.045, -11.095], [8.03, 9.06, -10.927], [4.017, 6.026, -10.466], [1.854, 7.121, -10.271], [6.179, 7.122, -10.273], [4.017, 11.233, -10.236], [1.925, 1.196, -10.148], [6.11, 1.196, -10.148], [0.004, 5.592, -9.991], [0.006, 11.296, -9.587], [4.015, 4.545, -8.268], [2.061, 8.461, -8.071], [5.97, 8.461, -8.072], [2.092, 2.851, -8.087], [5.938, 2.85, -8.088], [4.015, 10.088, -8.103], [0.003, 4.352, -7.95], [0.003, 9.912, -7.733], [0.0, 0.0, -6.018], [6.018, 6.986, -6.018], [0.0, 5.692, -6.018], [6.018, 1.294, -6.018], [4.012, 0.0, -6.018], [2.006, 6.986, -6.018], [4.012, 5.692, -6.018], [2.006, 1.294, -6.018], [6.018, 8.538, -4.012], [6.018, 2.846, -4.012], [2.006, 8.538, -4.012], [2.006, 2.846, -4.012], [0.0, 10.09, -4.012], [0.0, 4.398, -4.012], [4.012, 10.09, -4.012], [4.012, 4.398, -4.012], [0.0, 0.0, -2.006], [6.018, 6.986, -2.006], [0.0, 5.692, -2.006], [6.018, 1.294, -2.006], [4.012, 0.0, -2.006], [2.006, 6.986, -2.006], [4.012, 5.692, -2.006], [2.006, 1.294, -2.006], [6.018, 8.538, 0.0], [6.018, 2.846, 0.0], [2.006, 8.538, 0.0], [2.006, 2.846, 0.0], [0.0, 10.09, 0.0], [0.0, 4.398, 0.0], [4.012, 10.09, 0.0], [4.012, 4.398, 0.0], [0.0, 0.0, 2.006], [6.018, 6.986, 2.006], [0.0, 5.692, 2.006], [6.018, 1.294, 2.006], [4.012, 0.0, 2.006], [2.006, 6.986, 2.006], [4.012, 5.692, 2.006], [2.006, 1.294, 2.006], [6.018, 8.538, 4.012], [6.018, 2.846, 4.012], [2.006, 8.538, 4.012], [2.006, 2.846, 4.012], [0.0, 10.09, 4.012], [0.0, 4.398, 4.012], [4.012, 10.09, 4.012], [4.012, 4.398, 4.012], [0.0, 0.0, 6.018], [6.018, 6.986, 6.018], [0.0, 5.692, 6.018], [6.018, 1.294, 6.018], [4.012, 0.0, 6.018], [2.006, 6.986, 6.018], [4.012, 5.692, 6.018], [2.006, 1.294, 6.018], [0.03, 10.015, 7.966], [3.983, 4.366, 7.974], [0.003, 4.409, 8.048], [3.992, 10.11, 8.045], [5.988, 8.552, 8.053], [6.013, 2.861, 8.011], [2.052, 8.496, 8.062], [1.981, 2.772, 8.138], [0.015, 11.305, 9.939], [4.059, 5.619, 9.974], [0.001, 5.778, 10.018], [6.015, 1.179, 9.892], [3.95, 11.355, 10.108], [2.062, 6.965, 10.11], [5.991, 7.072, 10.17], [1.947, 1.304, 10.254], [4.18, 4.072, 11.775], [7.887, 9.933, 11.936], [0.034, 4.734, 12.122], [5.923, 8.623, 12.051], [6.422, 2.559, 11.982], [4.063, 10.038, 12.119], [2.038, 8.494, 12.176], [1.89, 2.874, 12.622], [5.783, 5.499, 13.001], [7.612, 0.484, 13.31], [2.098, 0.334, 14.421], [6.041, 7.651, 14.409], [2.079, 7.668, 14.695], [4.13, 9.574, 14.959], [0.196, 5.696, 15.0], [6.095, 11.5, 15.14], [6.054, 3.962, 15.269], [2.091, 3.781, 15.218], [0.001, 9.481, 15.299], [3.962, 5.789, 15.599], [4.204, 2.058, 15.776], [7.947, 2.085, 15.887], [2.009, 7.732, 17.448], [2.081, 11.344, 17.498], [6.118, 7.698, 17.611], [6.101, 11.256, 17.697], [6.09, 4.105, 17.829], [2.047, 3.98, 17.744], [0.171, 9.519, 19.499], [0.178, 5.899, 19.582], [0.1, 1.941, 19.524], [3.971, 9.508, 19.476], [3.962, 5.914, 19.545], [4.057, 1.937, 19.493], [2.087, 11.434, 21.365], [2.071, 7.756, 21.5], [2.08, 3.87, 21.389], [6.076, 11.366, 21.165], [6.086, 7.75, 21.251], [6.076, 3.941, 21.198], [-0.076, 9.64, 23.16], [-0.061, 5.824, 23.121], [-0.083, 1.919, 23.022], [4.223, 9.633, 23.15], [4.203, 5.825, 23.12], [4.231, 1.924, 23.012]]}}, {"contact_face": "(210)", "contact_strains_percent": [0.9, -4.6], "area_angstrom2": 91.3, "formula": "Al25Er26In28Mg21P57", "electron_barrier_eV": 0.95, "hole_barrier_eV": 1.28, "interface_energy_J_per_m2": -1.51, "rough_electron_barriers_at_the_semiconductors_upper_and_lower_faces_from_the_field_in_its_middle_eV": [1.08, 0.83], "k_mesh": [4, 2, 1], "largest_force_eV_per_angstrom": 0.06, "relaxation_settled": true, "thickest_mixed_layer_angstrom": 5.3, "contact_atoms": 47, "contact_atoms_over_3.6_angstrom_from_the_semiconductors": 14, "structure_from_the_learned_potential": {"lattice_angstrom": [[8.024, 0.0, 0.0], [0.0, 11.384, 0.0], [3.927, -1.868, 41.105]], "species": ["Mg", "Mg", "Mg", "Er", "Er", "Er", "In", "In", "Mg", "Mg", "P", "P", "Er", "In", "Er", "In", "Mg", "P", "P", "Er", "Er", "P", "P", "P", "P", "Al", "Al", "Al", "Al", "In", "In", "In", "In", "P", "P", "P", "P", "Al", "P", "Al", "P", "Al", "P", "Al", "P", "In", "In", "In", "In", "P", "P", "P", "P", "Al", "P", "Al", "P", "Al", "P", "Al", "P", "In", "In", "In", "In", "P", "P", "P", "P", "Al", "P", "Al", "P", "Al", "P", "Al", "P", "In", "In", "In", "In", "P", "P", "P", "P", "Al", "P", "Al", "P", "Al", "P", "Al", "P", "P", "P", "P", "P", "In", "In", "In", "In", "Al", "Al", "Al", "P", "P", "Al", "P", "P", "Mg", "In", "In", "P", "P", "In", "In", "Er", "Er", "P", "P", "P", "Er", "Er", "Er", "P", "P", "P", "Mg", "Al", "Mg", "Er", "P", "Er", "Mg", "Mg", "Mg", "Er", "Er", "Er", "Mg", "Mg", "Mg", "Er", "Er", "Er", "Mg", "Mg", "Mg", "Er", "Er", "Er", "Mg", "Mg", "Mg", "Er", "Er", "Er"], "cartesian_positions_angstrom": [[1.873, 5.739, -16.21], [1.776, 1.581, -16.233], [1.817, 9.306, -16.157], [4.416, 7.475, -15.254], [4.302, 11.199, -15.265], [4.422, 3.683, -15.29], [7.029, 1.604, -14.925], [6.98, 5.859, -14.685], [7.116, 9.416, -14.504], [1.062, 3.675, -14.206], [3.0, 1.893, -13.873], [2.967, 9.238, -13.831], [1.622, 11.273, -12.686], [4.438, 5.557, -12.805], [1.328, 7.273, -12.792], [5.872, 11.544, -12.663], [6.427, 3.275, -12.255], [7.594, 9.646, -11.81], [0.567, 4.578, -11.892], [4.824, 8.68, -11.762], [2.962, 3.214, -11.489], [5.869, 1.51, -10.229], [1.818, 1.138, -10.126], [2.276, 7.23, -10.127], [6.213, 6.994, -10.046], [3.967, 11.297, -10.137], [7.745, 11.283, -9.987], [4.203, 5.797, -9.967], [0.273, 5.808, -9.927], [1.95, 2.753, -8.046], [6.02, 8.499, -8.022], [6.045, 2.856, -8.041], [2.03, 8.607, -8.018], [3.98, 4.328, -8.091], [0.046, 4.407, -8.013], [4.061, 10.12, -8.029], [7.983, 10.08, -7.969], [0.0, 0.0, -6.018], [6.018, 6.986, -6.018], [0.0, 5.692, -6.018], [6.018, 1.294, -6.018], [4.012, 0.0, -6.018], [2.006, 6.986, -6.018], [4.012, 5.692, -6.018], [2.006, 1.294, -6.018], [6.018, 8.538, -4.012], [6.018, 2.846, -4.012], [2.006, 8.538, -4.012], [2.006, 2.846, -4.012], [0.0, 10.09, -4.012], [0.0, 4.398, -4.012], [4.012, 10.09, -4.012], [4.012, 4.398, -4.012], [0.0, 0.0, -2.006], [6.018, 6.986, -2.006], [0.0, 5.692, -2.006], [6.018, 1.294, -2.006], [4.012, 0.0, -2.006], [2.006, 6.986, -2.006], [4.012, 5.692, -2.006], [2.006, 1.294, -2.006], [6.018, 8.538, 0.0], [6.018, 2.846, 0.0], [2.006, 8.538, 0.0], [2.006, 2.846, 0.0], [0.0, 10.09, 0.0], [0.0, 4.398, 0.0], [4.012, 10.09, 0.0], [4.012, 4.398, 0.0], [0.0, 0.0, 2.006], [6.018, 6.986, 2.006], [0.0, 5.692, 2.006], [6.018, 1.294, 2.006], [4.012, 0.0, 2.006], [2.006, 6.986, 2.006], [4.012, 5.692, 2.006], [2.006, 1.294, 2.006], [6.018, 8.538, 4.012], [6.018, 2.846, 4.012], [2.006, 8.538, 4.012], [2.006, 2.846, 4.012], [0.0, 10.09, 4.012], [0.0, 4.398, 4.012], [4.012, 10.09, 4.012], [4.012, 4.398, 4.012], [0.0, 0.0, 6.018], [6.018, 6.986, 6.018], [0.0, 5.692, 6.018], [6.018, 1.294, 6.018], [4.012, 0.0, 6.018], [2.006, 6.986, 6.018], [4.012, 5.692, 6.018], [2.006, 1.294, 6.018], [0.037, 4.389, 7.929], [7.979, 10.005, 7.986], [4.045, 10.006, 7.999], [3.966, 4.498, 8.062], [5.971, 2.97, 7.954], [2.035, 2.868, 7.968], [1.99, 8.471, 8.172], [6.039, 8.368, 8.173], [4.019, 11.518, 9.817], [7.843, 11.41, 9.872], [0.23, 5.563, 9.955], [1.915, 1.249, 9.909], [5.965, 1.521, 10.027], [3.971, 5.723, 10.158], [6.154, 6.797, 10.299], [1.993, 7.093, 10.428], [6.427, 4.053, 11.589], [1.43, 3.121, 11.612], [3.893, 10.072, 12.064], [7.367, 10.396, 11.967], [3.836, 4.276, 12.033], [6.405, 1.294, 12.714], [1.427, 0.266, 12.984], [6.861, 7.841, 12.877], [2.162, 6.154, 13.334], [4.265, 8.061, 13.617], [7.235, 5.263, 13.792], [4.323, 0.897, 14.38], [4.89, 3.706, 14.527], [0.356, 2.921, 14.653], [2.964, 9.932, 15.23], [0.923, 7.945, 15.142], [2.451, 4.369, 15.826], [0.763, 0.413, 15.724], [5.068, 7.578, 16.011], [2.954, 1.706, 16.146], [6.106, 0.724, 16.265], [7.83, 5.71, 16.485], [6.32, 3.311, 16.977], [7.76, 9.476, 16.984], [2.242, 7.637, 17.632], [1.956, 11.478, 18.162], [1.62, 3.297, 18.074], [4.374, 5.17, 18.054], [4.638, 9.53, 18.655], [4.594, 1.802, 18.852], [7.065, 3.734, 19.535], [6.93, 7.264, 19.354], [7.169, 11.462, 19.571], [1.484, 5.637, 20.455], [1.452, 9.297, 20.45], [1.531, 1.876, 20.867], [4.049, 3.841, 21.205], [4.067, 7.329, 20.961], [3.94, 11.272, 21.349], [6.43, 5.614, 22.199], [6.404, 9.346, 22.099], [6.403, 1.815, 22.293], [0.796, 3.827, 23.22], [0.74, 7.471, 23.153], [0.838, 11.184, 23.185], [3.315, 5.678, 23.792], [3.328, 9.208, 23.705], [3.36, 1.894, 23.932]]}, "structure_relaxed_in_r2scan": {"lattice_angstrom": [[8.024, 0.0, 0.0], [0.0, 11.384, 0.0], [3.882, -1.852, 40.878]], "species": ["Mg", "Mg", "Mg", "Er", "Er", "Er", "In", "In", "Mg", "Mg", "P", "P", "Er", "In", "Er", "In", "Mg", "P", "P", "Er", "Er", "P", "P", "P", "P", "Al", "Al", "Al", "Al", "In", "In", "In", "In", "P", "P", "P", "P", "Al", "P", "Al", "P", "Al", "P", "Al", "P", "In", "In", "In", "In", "P", "P", "P", "P", "Al", "P", "Al", "P", "Al", "P", "Al", "P", "In", "In", "In", "In", "P", "P", "P", "P", "Al", "P", "Al", "P", "Al", "P", "Al", "P", "In", "In", "In", "In", "P", "P", "P", "P", "Al", "P", "Al", "P", "Al", "P", "Al", "P", "P", "P", "P", "P", "In", "In", "In", "In", "Al", "Al", "Al", "P", "P", "Al", "P", "P", "Mg", "In", "In", "P", "P", "In", "In", "Er", "Er", "P", "P", "P", "Er", "Er", "Er", "P", "P", "P", "Mg", "Al", "Mg", "Er", "P", "Er", "Mg", "Mg", "Mg", "Er", "Er", "Er", "Mg", "Mg", "Mg", "Er", "Er", "Er", "Mg", "Mg", "Mg", "Er", "Er", "Er", "Mg", "Mg", "Mg", "Er", "Er", "Er"], "cartesian_positions_angstrom": [[1.914, 5.734, -16.177], [1.787, 1.54, -16.192], [1.868, 9.317, -16.152], [4.442, 7.468, -15.247], [4.3, 11.161, -15.283], [4.393, 3.653, -15.279], [6.981, 1.637, -14.988], [7.007, 5.908, -14.643], [7.183, 9.488, -14.544], [1.041, 3.627, -14.217], [3.026, 1.852, -13.826], [3.025, 9.188, -13.827], [1.834, 11.198, -12.559], [4.456, 5.56, -12.823], [1.341, 7.314, -12.728], [5.852, 11.596, -12.735], [6.443, 3.239, -12.294], [7.691, 9.665, -11.867], [0.573, 4.586, -11.914], [4.944, 8.72, -11.842], [2.931, 3.23, -11.518], [5.888, 1.407, -10.228], [1.891, 1.14, -10.113], [2.181, 7.195, -10.092], [6.144, 6.993, -10.075], [3.976, 11.196, -10.104], [7.807, 11.272, -10.019], [4.12, 5.793, -9.997], [0.203, 5.784, -9.929], [1.96, 2.772, -8.053], [6.013, 8.504, -8.041], [6.026, 2.841, -8.065], [2.012, 8.604, -8.016], [3.982, 4.341, -8.083], [0.02, 4.395, -8.009], [4.043, 10.102, -7.975], [7.979, 10.092, -7.982], [0.0, 0.0, -6.018], [6.018, 6.986, -6.018], [0.0, 5.692, -6.018], [6.018, 1.294, -6.018], [4.012, 0.0, -6.018], [2.006, 6.986, -6.018], [4.012, 5.692, -6.018], [2.006, 1.294, -6.018], [6.018, 8.538, -4.012], [6.018, 2.846, -4.012], [2.006, 8.538, -4.012], [2.006, 2.846, -4.012], [0.0, 10.09, -4.012], [0.0, 4.398, -4.012], [4.012, 10.09, -4.012], [4.012, 4.398, -4.012], [0.0, 0.0, -2.006], [6.018, 6.986, -2.006], [0.0, 5.692, -2.006], [6.018, 1.294, -2.006], [4.012, 0.0, -2.006], [2.006, 6.986, -2.006], [4.012, 5.692, -2.006], [2.006, 1.294, -2.006], [6.018, 8.538, 0.0], [6.018, 2.846, 0.0], [2.006, 8.538, 0.0], [2.006, 2.846, 0.0], [0.0, 10.09, 0.0], [0.0, 4.398, 0.0], [4.012, 10.09, 0.0], [4.012, 4.398, 0.0], [0.0, 0.0, 2.006], [6.018, 6.986, 2.006], [0.0, 5.692, 2.006], [6.018, 1.294, 2.006], [4.012, 0.0, 2.006], [2.006, 6.986, 2.006], [4.012, 5.692, 2.006], [2.006, 1.294, 2.006], [6.018, 8.538, 4.012], [6.018, 2.846, 4.012], [2.006, 8.538, 4.012], [2.006, 2.846, 4.012], [0.0, 10.09, 4.012], [0.0, 4.398, 4.012], [4.012, 10.09, 4.012], [4.012, 4.398, 4.012], [0.0, 0.0, 6.018], [6.018, 6.986, 6.018], [0.0, 5.692, 6.018], [6.018, 1.294, 6.018], [4.012, 0.0, 6.018], [2.006, 6.986, 6.018], [4.012, 5.692, 6.018], [2.006, 1.294, 6.018], [0.04, 4.375, 7.933], [7.987, 10.013, 7.999], [4.043, 10.012, 8.003], [3.968, 4.483, 8.064], [5.974, 2.951, 7.97], [2.03, 2.842, 7.997], [1.995, 8.474, 8.175], [6.044, 8.379, 8.181], [4.011, 11.499, 9.855], [7.811, 11.395, 9.911], [0.252, 5.55, 9.957], [1.893, 1.238, 9.961], [5.95, 1.517, 10.054], [3.998, 5.723, 10.16], [6.179, 6.804, 10.307], [2.016, 7.076, 10.412], [6.448, 4.01, 11.602], [1.493, 3.09, 11.719], [3.91, 10.017, 12.089], [7.284, 10.382, 12.01], [3.859, 4.311, 12.048], [6.346, 1.28, 12.764], [1.424, 0.145, 12.987], [6.774, 7.814, 12.882], [2.112, 6.131, 13.3], [4.222, 8.042, 13.685], [7.271, 5.261, 13.775], [4.28, 0.921, 14.388], [4.913, 3.702, 14.516], [0.308, 2.908, 14.668], [3.005, 9.962, 15.266], [0.889, 7.948, 15.103], [2.445, 4.306, 15.756], [0.75, 0.421, 15.749], [5.1, 7.613, 16.061], [2.94, 1.767, 16.132], [6.065, 0.692, 16.25], [7.862, 5.731, 16.438], [6.334, 3.318, 16.93], [7.805, 9.479, 16.938], [2.264, 7.664, 17.653], [1.978, 11.498, 18.14], [1.571, 3.339, 18.04], [4.373, 5.153, 18.022], [4.66, 9.578, 18.601], [4.56, 1.849, 18.778], [7.039, 3.765, 19.498], [6.955, 7.287, 19.286], [7.178, 11.522, 19.472], [1.498, 5.647, 20.4], [1.456, 9.355, 20.392], [1.542, 1.914, 20.806], [4.053, 3.836, 21.145], [4.066, 7.361, 20.847], [3.952, 11.33, 21.241], [6.445, 5.647, 22.093], [6.462, 9.404, 21.98], [6.433, 1.789, 22.195], [0.783, 3.834, 23.077], [0.759, 7.497, 22.979], [0.89, 11.21, 23.078], [3.291, 5.696, 23.647], [3.34, 9.207, 23.478], [3.372, 1.934, 23.746]]}}], "notes_on_the_results": {"notes": ["in cells 1, 2, 3 and 4 the two interfaces together are rich in the semiconductor's anions, as the search could choose among a face's endings and add atoms; a real contact with fewer to draw on could have another barrier", "in all of its cells the two crystals have mixed, so the interface isn't abrupt: the barrier there is that of the mixed layer found, and not of the contact's own crystal and face, and the interface energy includes the heat of that reaction, as far as this thin cell and short search let it go", "the search could add or remove atoms at the chemical potentials given, as if from a reservoir, and the interface energy includes what that gained; had the two crystals been their only source, with pure elements left over or the alloy's proportions shifted, the same cells would give −1.34 J/m², or less if those elements reacted in turn"]}, "run_times": ["structure search with the learned potential PET-MAD, 5 runs (74 to 157 atoms): 239 to 467 s each on 16 vCPUs (AMD EPYC, Intel Xeon).", "r²SCAN relaxation in our DFT code, 4 runs (74 to 157 atoms): 33 to 288 s each on 16 vCPUs (AMD EPYC, Intel Xeon).", "r²SCAN single point in our DFT code (74 atoms): 243 s on 16 vCPUs (Intel Xeon).", "r²SCAN single point in our DFT code, 3 runs (119 to 157 atoms): 154 to 216 s each on 16 vCPUs (Intel Xeon)."]}